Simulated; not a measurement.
{"formula": "Mg2Ni2H5", "space_group": "P4/mmm", "property": "plasma frequency and Fermi velocity", "method": {"name": "r²SCAN", "program": "The DFT code and BoltzTraP2 26.3.1", "known_error": "In our tests on 28 metals, its plasma frequencies missed the measured ones by 13% in the median and were mostly too high, most of all in the magnets Fe and FeSn, at 1.7 and 2.6 times the measured."}, "notes": ["BoltzTraP2 interpolated the bands from 264 irreducible k-points. The sums over the Fermi surface are at 300 K, without spin–orbit coupling. The plasma frequency is Drude's, unscreened. All electrons are taken to have one mean free path λ, which isn't calculated. Correlations that make electrons heavier are left out."], "values": {"plasma_frequency_eV": 4.8, "rms_fermi_velocity_1e5_m_per_s": 7.27, "resistivity_times_mean_free_path_1e-16_ohm_m2": 17.2, "lowest_plasma_frequency_eV": 3.18, "highest_plasma_frequency_eV": 5.43, "resistivity_times_mean_free_path_along_best_axis_1e-16_ohm_m2": 13.9, "resistivity_times_mean_free_path_along_worst_axis_1e-16_ohm_m2": 32.3}, "structure": {"cell": {"a": 3.217, "c": 6.831}, "sites": [["Mg", "1a", 0, 0, 0], ["Mg", "1b", 0, 0, 0.5], ["Ni", "2h", 0.5, 0.5, 0.2396], ["H", "1c", 0.5, 0.5, 0], ["H", "4i", 0, 0.5, 0.2844]], "relaxed_in": "r²SCAN", "starting_structure": "a calculated one from the Alexandria database"}, "ground_state": {"method": "r²SCAN", "program": "dft", "energy_above_hull_meV_per_atom": 38, "magnetic_order": "none"}, "notes_on_the_results": {"notes": ["The plasma frequency is 5.43 eV in the ab plane and 3.18 along c, with a root mean square of 4.80. On their own k-mesh, these sums have 0.13 states per eV and atom at the Fermi level.", "The resistivity times λ is 13.9 × 10⁻¹⁶ Ω m² in the ab plane and 32.3 along c, with a harmonic mean of 17.2."]}, "run_times": {"this_property": ["r²SCAN single point with band energies, 2 runs (9 atoms, 576 k-points): 9 s (bands at 108 k-points) and 12 s (bands at 264 k-points) on 4 vCPUs (Intel Xeon).", "r²SCAN single point with band energies (9 atoms, 576 k-points, bands at 320 k-points): 7 s on 16 vCPUs (Intel Xeon).", "BoltzTraP2, band interpolation and Boltzmann transport, 2 runs (9 atoms, 3 bands): 13 s (108 irreducible k-points) and 14 s (264 irreducible k-points) on 4 vCPUs (Intel Xeon).", "Together these used 5.1 vCPU-minutes."]}}